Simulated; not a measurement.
{"formula": "EuS", "space_group": "Fm-3m", "property": "sound speeds, the Debye temperature, and rough estimates of the thermal conductivity", "method": {"name": "Christoffel's equation for sound, starting from the crystal as relaxed in RPBE", "program": "dft", "run_in": "RPBE", "by_quantity": ["Debye temperature, longitudinal speed of sound, transverse speed of sound: RPBE, from the elastic constants"], "in_general": "The elastic constants, from strained cells in the ground state's own method, give the speeds and the Debye temperature. Cahill's model gives the conductivity of a glass, and Slack's formula a rough one for the crystal, with no scattering calculated and the anharmonicity guessed from Poisson's ratio. In our test on 51 measured crystals, with r²SCAN's elastic constants, Slack's was typically off by a factor of 2.6, either way. The ground state's own program gives the stresses. Our own scripts fit the elastic constants to them, and apply the published formulas.", "caveats": ["The ground state's runs didn't search the filling of the open d or f shell, so a state of lower energy, perhaps with a gap, may have been missed."]}, "values": {"longitudinal_sound_speed_of_a_polycrystal_in_km/s": 3.98, "shear_sound_speed_of_a_polycrystal_in_km/s": 2.46, "Debye_mean_of_the_sound_speeds_in_km/s": 2.69, "highest_sound_speed_in_any_direction_in_km/s": 4.4, "lowest_sound_speed_in_any_direction_in_km/s": 2.18, "acoustic_impedance_of_a_polycrystal_in_MRayl": 23.1, "Debye_temperature_from_the_elastic_constants_in_K": 269, "least_lattice_thermal_conductivity_at_300_K_by_Cahill's_model_in_W/(m_K)": 0.53, "lattice_thermal_conductivity_at_300_K_by_Slack's_formula_in_W/(m_K)": null}, "structure": {"cell": {"a": 5.949}, "sites": [["Eu", "4a", 0, 0, 0], ["S", "4b", 0.5, 0.5, 0.5]], "relaxed_in": "RPBE", "starting_structure": "a measured one from the Crystallography Open Database"}, "notes_on_the_results": {"notes": ["Sound, from the elastic constants by the DFT code's RPBE: in a polycrystal 3.98 km/s lengthwise and 2.46 in shear, from a bulk modulus of 45.1 GPa, a shear modulus of 35.2 GPa and a density of 5.81 g/cm³. Its acoustic impedance is 23.1 MRayl.", "The three waves' speeds in km/s are 4.40, 2.18 and 2.18 along a. Over all directions they range from 2.18 to 4.40.", "Debye temperature: 269 K, from a mean speed of 2.69 km/s, which is over the single crystal's directions and weights the slowest waves most.", "Cahill's model gives 0.53 W/(m K) at 300 K for the conductivity that its lattice would have as a glass, which is roughly the least that it could have.", "In RPBE it is a metal, whose electrons carry and scatter heat, so Slack's estimate is left out."]}, "run_times": {"this_calculation": ["RPBE relaxation in a fixed cell for the elastic constants, 2 runs (2 atoms, 20×20×20 k-mesh, spin-polarised, 1 step): 16 to 58 s each on 16 vCPUs (Intel Xeon).", "RPBE relaxation in a fixed cell for the elastic constants (2 atoms, 20×20×20 k-mesh, spin-polarised, 1 step): 32 s on 4 vCPUs (Intel Xeon).", "Together these used 22 vCPU-minutes."]}}